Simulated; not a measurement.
{"formula": "V3MoMn4", "space_group": "Pmmm", "property": "magnetic ground state among collinear orders", "method": {"name": "r²SCAN", "program": "dft", "known_error": "On metals of V to Ni other than oxides and halides in our tests, it told rightly whether a magnet has a net moment or is an antiferromagnet in 82 of 96, made strong magnets' net moments 14% too large on average, and gave moments to 13 of 22 that have no magnetic order. Its competing phases and elements may have used any of our builds. Put on one zero, their energies agreed within 0.13 meV per atom in nine of ten, but about one magnetic run in fifty ended in another state."}, "notes": ["The moments are spins alone, and a site's is that within a sphere whose radius is about 0.4 of its atom's shortest bond.", "A label such as V1 counts that element's sites, in the structure's order.", "The polarisation is averaged over about 0.1 eV.", "Moments that are too large can reverse the polarisation's sign, as they do in iron.", "In our tests r²SCAN made most magnetic metals' net moments too large, a few by over half. A weak moment can be several times too large, and even a large one may not be real.", "r²SCAN's large moments on V made several metals' volumes over 5% too large in our tests."], "caution": "Some of these results are doubtful; see the notes after them.", "structure": {"cell": {"a": 2.979, "b": 4.275, "c": 8.572}, "sites": [["V", "1a", 0, 0, 0], ["V", "2r", 0, 0.5, 0.2479], ["Mo", "1c", 0, 0, 0.5], ["Mn", "1f", 0.5, 0.5, 0], ["Mn", "1h", 0.5, 0.5, 0.5], ["Mn", "2s", 0.5, 0, 0.2468]], "relaxed_in": "r²SCAN", "starting_structure": "a calculated one from the Alexandria database"}, "values": {"magnetic_order": "ferrimagnetic", "kind_of_order_is_decided_in_this_method": true, "net_moment_μB_per_formula_unit": 1.92, "magnetisation_T": 0.2, "site_moments_μB": {"V1": -2.04, "V2": -2.07, "Mo": -1.13, "Mn1": 2.82, "Mn2": 2.69, "Mn3": 2.77}, "spin_polarisation_at_fermi_level_percent": 12, "list_of_orders": [{"order": "the ground state's order (spins opposed in all of the Mn3–V1 pairs at 2.59 Å, all of the Mn1–V1 pairs at 2.61 Å and all of the Mn2–V2 pairs at 2.62 Å)", "energy_meV_per_magnetic_atom": 0}, {"order": "spins opposed in all of the Mn3–V1 pairs at 2.59 Å, half of the Mn1–V1 pairs at 2.61 Å and all of the Mn2–V2 pairs at 2.62 Å (1.5 μB on V and 0.4 μB on Mo)", "energy_meV_per_magnetic_atom": 232}, {"order": "spins opposed in half of the Mn3–V1 pairs at 2.59 Å, all of the Mn1–V1 pairs at 2.61 Å and half of the Mn2–V2 pairs at 2.62 Å (1.5 μB on V and 0.4 μB on Mo)", "energy_meV_per_magnetic_atom": 234}]}, "ground_state": {"method": "r²SCAN", "program": "dft", "energy_above_hull_meV_per_atom": 71}, "notes_on_the_results": {"notes": ["By their coarse meshes of k-points, the list's energies can be several meV off.", "Spins are opposed in all of the Mn3–V1 pairs at 2.59 Å and in all of the Mn1–V2 pairs at 2.59 Å.", "This is the lowest state found from 65 collinear starts. The list's distances and energies, per V or Mn atom, are from rougher runs with fewer k-points, on the structure relaxed from parallel spins. Some spins of a parallel start turned over by themselves, so there is no relaxed parallel state to compare with. The list leaves out further states, from +261 up."]}}